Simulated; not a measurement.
{"formula": "Pd2VTe6", "space_group": "Pnnm", "property": "electric field gradients and quadrupole couplings", "method": {"name": "r²SCAN+rVV10", "program": "our DFT code", "known_error": "In our tests on 74 crystals, none a known magnet or with a U, 83 quadrupole couplings lay typically 10% from the measured ones, but small ones can be far off, and in four salts with nearly degenerate d orbitals Fe's Mössbauer splittings were mostly 1.6 to 3 times too large."}, "notes": ["The gradients are for atoms at rest. Vzz is the tensor's principal value of largest size. A coupling is the size of eQVzz/h, for the isotope's tabulated quadrupole moment Q (Stone, IAEA, INDC(NDS)-0833, 2021). A site's number counts its element's sites in the structure's order.", "Spin–orbit coupling is left out, which can move the gradients at and beside Te. In our tests it moved some heavy elements' by next to nothing, and Bi's in Bi₂Se₃ by over half.", "The gradient at Pd is what is left of large parts that cancel. In our repeats of gradients over 0.3 × 10²¹ V/m² that passed our other checks, our DFT code's and VASP's sizes differed by over a quarter at 3 of 36 sites of Pd and 12 of 55 of Pt.", "The remaining notes are on the crystal's structure and ground state.", "r²SCAN+rVV10 can give a metal moments that are too large, or that the real one lacks, and can choose the wrong order."], "caution": "Some of these results are doubtful; see the notes after them.", "structure": {"cell": {"a": 5.376, "b": 7.03, "c": 11.908}, "sites": [["Pd", "4e", 0, 0, 0.1717], ["V", "2c", 0, 0.5, 0], ["Te", "4g", 0.2683, 0.1724, 0], ["Te", "8h", 0.2219, 0.1858, 0.3461]], "relaxed_in": "r²SCAN+rVV10", "starting_structure": "a calculated one from the Alexandria database"}, "values": {"sites": {"Pd": {"Vzz_1e21_V_per_m2": -0.68, "asymmetry": 0.11, "isotope": "105Pd", "quadrupole_coupling_size_MHz": 10.9, "highest_NQR_line_MHz": 3.26}, "V": {"Vzz_1e21_V_per_m2": -3.15, "asymmetry": 0.05, "isotope": "51V", "quadrupole_coupling_size_MHz": 3.96, "highest_NQR_line_MHz": 0.849}, "Te1": {"Vzz_1e21_V_per_m2": -50.1, "asymmetry": 0.26}, "Te2": {"Vzz_1e21_V_per_m2": -27.1, "asymmetry": 0.57}}}, "ground_state": {"method": "r²SCAN+rVV10", "program": "our DFT code", "energy_above_hull_meV_per_atom": 80, "magnetic_order": "antiferromagnetic"}, "notes_on_the_results": {"notes": ["Among the atoms of V, Vzz lies along 2 different directions.", "By Löwdin's projections, V's d orbitals hold 3.89 electrons, and dxy + dx²−y² − (dxz + dyz)/2 − dz² is −0.16, with z along the axis of Vzz. These counts move charge from anions to cations, so they compare only between sites with like neighbours, and to about 0.03 electron. A positive imbalance makes Vzz more positive, but uneven p orbitals, which aren't counted, often outweigh it.", "At Pd, Te1 and Te2, a coarser mesh of k-points may change the gradient by up to a quarter, or by 0.04 × 10²¹ V/m² where it is small.", "The gradients are those of the magnetic state, whose order, uneven filling of the orbitals or slight distortion can give a site a gradient or an asymmetry that the structure's symmetry forbids. Where it makes a site's atoms differ, the largest is given. Vzz runs from −3.15 to −2.85 at V and from −0.68 to −0.57 at Pd. An NQR line leaves out the hyperfine field of that order, which would split it."]}, "run_times": {"this_property": ["Our DFT code, r²SCAN+rVV10 single point with electric field gradients, 2 runs (36 atoms, spin-polarised): 9.9 min (60 k-points) and 13 min (120 k-points) on 16 vCPUs (Intel Xeon).", "Our DFT code, r²SCAN+rVV10 single point (36 atoms, 108 k-points, spin-polarised): 7.2 min on 16 vCPUs (AMD EPYC).", "Together these used 8.2 vCPU-hours."]}}